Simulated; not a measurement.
{"formula": "TiMoAl6", "space_group": "P4/mmm", "property": "optical response and colour of a metal", "method": {"name": "r²SCAN", "program": "dft", "known_error": "In our tests on 21 metals, its reflectance near 633 nm missed the measured one by 4 percentage points in the median, but by 19 to 28 in copper, TiN and AuAl₂, and in an earlier test by 38 in VN."}, "notes": ["The spectrum is that of independent particles, without local fields or spin–orbit coupling. The free electrons' damping isn't calculated, but taken as 0.1 eV. The transitions between bands are smeared by 0.1 eV, and their lifetimes, which would smooth peaks and dips, are left out.", "A reflectance is a flat surface's at normal incidence, and the colour is that of its mirror reflection in daylight. They and ε are means over polarisations. The film is free-standing and has that mean ε, and the sunlight is AM1.5G. The sphere is far smaller than the wavelength, and a value for a range is a mean over photon energy. The dip is the lowest clear local minimum from 390 to 750 nm, and its place is only rough.", "The lowest plasmon is taken as the first energy at which ε₁ rises through zero with an ε₂ under 2, or under 5 if that zero is sharp. The strongest peak of energy loss can lie far higher. Over 8 eV ε₁ often grazes zero, so the plasmon can be many eV wide, and another zero could have counted. Its energy hasn't been tested against measurement."], "values": {"unscreened_plasma_energy_of_free_electrons_eV": 1.97, "polarisation_of_plasmon_and_onset": "none, as they are those of the mean ε", "lowest_plasmon_eV": 17.66, "interband_onset_eV": null, "reflectance_percent": {"450 nm": 56, "550 nm": 50, "633 nm": 51, "650 nm": 53}, "permittivity_at_633_nm": {"ε1": 8.1, "ε2": 21}, "dip_in_reflectance": {"wavelength_nm": 580, "reflectance_percent": 48}, "interband_ε2": {"0.5 eV": 9.7, "0.75 eV": 28, "1 eV": 18, "1.25 eV": 19, "1.5 eV": 29, "2 eV": 20, "3 eV": 24, "5 eV": 18}, "colour_CIELAB": {"L*": 76, "a*": 0, "b*": -5, "C*": 5}, "sunlight_absorbed_by_an_opaque_piece_percent": 47, "daylight_through_a_10_nm_film_percent": 20, "width_of_hyperbolic_range_eV": 0.0, "absorption_of_a_small_sphere_in_water_um2_per_um3": {"400 to 700 nm": 8.1, "700 to 1350 nm": 2.4}, "mean_interband_ε2_from_800_to_2500_nm": 21}, "structure": {"cell": {"a": 3.795, "c": 8.414}, "sites": [["Ti", "1a", 0, 0, 0], ["Mo", "1d", 0.5, 0.5, 0.5], ["Al", "1b", 0, 0, 0.5], ["Al", "1c", 0.5, 0.5, 0], ["Al", "4i", 0, 0.5, 0.2482]], "relaxed_in": "r²SCAN", "starting_structure": "a calculated one from the Materials Project"}, "ground_state": {"method": "r²SCAN", "program": "dft", "energy_above_hull_meV_per_atom": 0, "magnetic_order": "none"}, "notes_on_the_results": {"notes": ["The mean ε₁ first rises through zero at 0.29 eV, but with an ε₂ of 25 that is too damped to count as a plasmon. The lowest zero that is sharp, or has little loss, is the plasmon at 17.66 eV.", "Up to 8 eV, the mean ε₂ of the transitions between bands has local peaks of 28 at 0.8 eV, 41 at 1.6 eV and 28 at 2.6 eV. It is already over 1 at 0.3 eV, the lowest energy that is looked at, so no onset is given. A clear window, in which it stays under 1 just above the plasmon, is looked for only where the plasmon lies under 5 eV.", "At 633 nm, by axis, ε is 12 + 18i across c and 0.07 + 27i along c. Depending on the polarisation, it reflects 47% across c and 58% along c, a contrast of 11 points.", "The absorption of a small sphere of it in water has no strong, clear peak between 0.5 and 5 eV, but rises to 30 μm² per μm³ by 5 eV. The sphere's plasmon needs ε₁ near −3.5 and a small ε₂.", "From 3.89 eV to 5.11 eV, ε₁ is negative for one polarisation and positive for another, and that is the widest of several such stretches. But to count as hyperbolic it has to be larger in size than ε₂ in both, and no such range is 0.05 eV wide. Within that stretch it comes nearest at 4.95 eV, where ε is −2.1 + 17i across c and 2.4 + 18i along c."]}, "run_times": {"this_property": ["r²SCAN single point with independent-particle optics (8 atoms, 486 k-points, 48 empty bands, k·p interpolation between the k-points): 2.8 min on 4 vCPUs (AMD EPYC)."]}}